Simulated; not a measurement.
{"material": "amorphous In₃₉Ga₃₀Zn₁₉Sn₁₂ oxide", "family": "amorphous oxide semiconductors", "design": {"base": "In", "second": "Ga", "second_percent": 30, "third": "Sn", "third_percent": 12, "fourth": "Zn", "fourth_percent": 19}, "nominal_atomic_percent": {"Ga": 12.17, "In": 15.82, "O": 59.43, "Sn": 4.87, "Zn": 7.71}, "method": "One cell of this glass, which learned potentials quenched from the melt and DFT then relaxed. One cell's values scatter about the glass's. Springs kept the hot anions from pairing. So fast a quench leaves more disorder than a real glass has, and the composition may really crystallise or unmix. VASP then calculated the cells in r²SCAN+rVV10 at one k-point, without spin. A cell counts as relaxed if no force is over 0.15 eV/Å. A learned potential proposes how the ions follow a strain or a field, and directions in which it slides are pinned. That can leave one cell's modulus a fifth too high. The moduli are Voigt's averages, an upper bound. Neighbours are counted within 1.32 times the cation's usual distance to its three nearest anions, and their means are over the cations. The mean bond length averages each kind of bond's median. The formation energy is from the elements' crystals and molecules, whose runs had their own cutoff and k-meshes, with no correction. The electrons' responses are plain r²SCAN's. The spectrum is of independent electrons on a finer mesh, with the empty bands raised by HSE06's shift. Tauc's line is fitted where α is 30,000 to 200,000 per cm, and no gap is given where it ends well below the cells' lowest transitions. The index is at 633 nm, from ε∞ in a finite field, with that spectrum's dispersion.", "check_against_measurements": {"summary": "Against measurements on dense films and bulk glasses of oxides and oxynitrides, this method's mean error, and its root-mean-square error in a change, were: density 1% low and 5% (45 cases); Young's modulus 18% low and 21% (29 cases); index 1% high and 3% (34 cases); dielectric constant κ 3% low and 37% (76 cases); Tauc gap 13% low and 23% (31 cases, and 1 with no value). Over amorphous materials of all sorts, they were 1% high and 2% for 50 bond lengths, and 1% high and 13% for 53 coordination numbers. No formation energy or thermal conductivity was compared.", "properties": {"density": {"bar": "met", "least_change_taken_as_resolved": "12%"}, "Young's modulus": {"bar": "missed, with an error in a change of 21% (23% among films), against a bar of 11% and 64% for predicting no change", "least_change_taken_as_resolved": "26%"}, "refractive index": {"bar": "missed, with an error in a change of 4.1% among films, against a bar of 3.5% and 19% for predicting no change", "least_change_taken_as_resolved": "7%"}, "dielectric constant κ": {"bar": "missed, with an error in a change of 37% (45% among films), against a bar of 15% and 90% for predicting no change", "least_change_taken_as_resolved": "57%"}, "mean bond length": {"bar": "missed, with an error in a change of 2.7% among films, against a bar of 2% and 22% for predicting no change", "least_change_taken_as_resolved": "4%"}, "mean coordination number": {"bar": "missed, with an error in a change of 13% (15% among films), against a bar of 10% and 69% for predicting no change", "least_change_taken_as_resolved": "17%"}}}, "atoms_in_the_cell": {"Ga": 12, "In": 16, "O": 59, "Sn": 5, "Zn": 7}, "density_g_per_cm3": 6.129, "youngs_modulus_gpa": 110.288, "mean_coordination": 5.2, "mean_bond_length_angstrom": 2.055, "formation_energy_ev_per_atom": -1.818, "bulk_modulus_gpa": 117.212, "shear_modulus_gpa": 41.055, "failures": [], "structure_from_the_learned_potential": {"cubic_cell_side_angstrom": 10.847, "positions_angstrom": {"Ga": [[2.826, 1.524, 8.021], [6.172, 10.169, 4.551], [2.057, 5.272, 5.643], [0.442, 10.156, 10.458], [1.095, 3.593, 3.336], [9.12, 5.067, 9.466], [3.378, 10.423, 5.335], [5.137, 3.66, 7.636], [2.436, 9.24, 8.152], [8.297, 3.993, 6.892], [6.437, 1.963, 2.136], [7.524, 2.628, 9.728]], "In": [[8.957, 3.754, 1.447], [1.094, 0.08, 3.065], [3.468, 6.163, 8.85], [8.944, 7.724, 0.544], [10.817, 9.59, 6.082], [5.223, 0.686, 9.947], [6.238, 5.256, 0.186], [3.588, 3.096, 0.356], [1.523, 5.569, 0.763], [8.15, 10.278, 8.867], [5.729, 8.367, 8.952], [4.11, 10.742, 2.162], [9.278, 1.405, 4.5], [3.821, 5.246, 3.127], [1.019, 4.178, 8.639], [4.89, 7.114, 5.874]], "O": [[2.731, 10.759, 7.104], [6.964, 3.316, 0.71], [7.477, 8.69, 10.142], [6.475, 3.297, 6.386], [8.636, 3.275, 5.115], [4.842, 1.593, 1.135], [5.195, 6.674, 10.031], [7.424, 0.719, 10.667], [0.055, 5.431, 10.032], [3.713, 2.679, 6.916], [8.346, 1.85, 2.435], [5.662, 2.742, 9.205], [8.402, 9.485, 1.716], [4.623, 4.72, 1.295], [6.052, 10.44, 8.36], [9.357, 6.575, 8.293], [8.285, 5.77, 0.225], [2.144, 9.9, 9.848], [5.473, 5.656, 4.379], [7.135, 8.525, 4.471], [6.111, 10.814, 2.721], [2.494, 9.473, 2.069], [5.67, 2.88, 3.587], [3.871, 8.119, 7.898], [2.454, 6.622, 2.314], [8.169, 5.586, 5.756], [10.003, 3.683, 7.618], [0.907, 8.48, 7.561], [3.35, 1.499, 9.771], [8.029, 4.962, 3.038], [6.49, 7.628, 7.128], [8.076, 1.585, 8.077], [10.088, 0.165, 9.308], [4.818, 9.664, 0.272], [7.618, 0.345, 5.193], [4.669, 5.388, 7.345], [10.483, 0.827, 6.261], [9.309, 3.162, 10.266], [2.182, 7.129, 10.218], [4.512, 9.027, 4.724], [10.092, 10.242, 4.008], [3.019, 6.672, 4.959], [0.449, 4.89, 4.754], [9.624, 7.268, 2.56], [1.82, 5.571, 7.407], [7.594, 4.385, 8.637], [8.949, 9.271, 7.173], [10.576, 8.457, 10.49], [3.066, 0.811, 3.805], [1.71, 9.55, 4.776], [0.093, 0.204, 1.169], [2.161, 3.727, 1.785], [5.027, 0.597, 5.549], [1.152, 2.148, 8.46], [0.282, 1.976, 3.556], [9.758, 7.591, 5.131], [2.774, 3.891, 4.467], [10.629, 4.685, 2.299], [2.684, 4.449, 9.921]], "Sn": [[9.685, 5.739, 3.947], [8.408, 7.4, 6.73], [8.832, 8.798, 3.586], [10.127, 1.682, 7.99], [6.855, 4.215, 4.506]], "Zn": [[9.046, 0.534, 1.143], [6.668, 9.781, 0.922], [4.077, 2.308, 4.855], [6.619, 1.152, 6.646], [0.275, 7.313, 8.987], [2.483, 8.082, 3.646], [2.944, 8.606, 0.335]]}}, "structure_relaxed_by_dft": {"cubic_cell_side_angstrom": 10.815, "positions_angstrom": {"Ga": [[2.788, 1.507, 8.008], [6.157, 10.14, 4.534], [2.112, 5.249, 5.626], [0.439, 10.134, 10.431], [1.162, 3.542, 3.327], [9.131, 5.008, 9.434], [3.341, 10.403, 5.294], [5.068, 3.652, 7.642], [2.401, 9.216, 8.11], [8.165, 3.933, 6.965], [6.425, 1.968, 2.156], [7.49, 2.567, 9.767]], "In": [[8.95, 3.744, 1.451], [1.077, 0.062, 3.056], [3.455, 6.175, 8.786], [8.919, 7.677, 0.493], [10.778, 9.615, 6.083], [5.182, 0.669, 9.937], [6.258, 5.17, 10.782], [3.635, 3.093, 0.314], [1.553, 5.553, 0.751], [8.128, 10.231, 8.808], [5.683, 8.382, 8.908], [4.101, 10.7, 2.171], [9.234, 1.416, 4.51], [3.883, 5.181, 3.042], [1.046, 4.18, 8.608], [4.903, 7.118, 5.807]], "O": [[2.653, 10.739, 7.05], [6.973, 3.282, 0.739], [7.454, 8.656, 10.075], [6.396, 3.225, 6.41], [8.598, 3.258, 5.182], [4.83, 1.577, 1.142], [5.189, 6.665, 9.94], [7.392, 0.695, 10.631], [0.079, 5.41, 10.016], [3.632, 2.7, 6.915], [8.344, 1.848, 2.461], [5.571, 2.773, 9.263], [8.374, 9.432, 1.694], [4.694, 4.71, 1.204], [6.026, 10.463, 8.307], [9.289, 6.565, 8.314], [8.292, 5.712, 0.254], [2.142, 9.889, 9.805], [5.48, 5.671, 4.321], [7.09, 8.472, 4.401], [6.109, 10.8, 2.711], [2.474, 9.441, 2.049], [5.681, 2.922, 3.596], [3.851, 8.124, 7.836], [2.49, 6.584, 2.301], [7.922, 5.524, 5.928], [9.902, 3.752, 7.71], [0.881, 8.44, 7.51], [3.303, 1.46, 9.764], [8.105, 4.965, 3.091], [6.449, 7.725, 7.07], [8.024, 1.63, 8.076], [10.044, 0.154, 9.269], [4.804, 9.611, 0.258], [7.589, 0.33, 5.218], [4.651, 5.387, 7.274], [10.414, 0.874, 6.289], [9.315, 3.079, 10.254], [2.18, 7.112, 10.172], [4.484, 9.02, 4.641], [10.035, 10.202, 4.025], [3.023, 6.684, 4.962], [0.494, 4.85, 4.729], [9.724, 7.296, 2.491], [1.794, 5.592, 7.378], [7.482, 4.375, 8.763], [8.924, 9.215, 7.122], [10.555, 8.433, 10.446], [3.042, 0.83, 3.77], [1.679, 9.516, 4.747], [0.091, 0.221, 1.174], [2.249, 3.722, 1.788], [4.982, 0.601, 5.534], [1.125, 2.158, 8.46], [0.286, 1.96, 3.563], [9.667, 7.458, 5.086], [2.827, 3.876, 4.451], [10.677, 4.661, 2.229], [2.714, 4.443, 9.862]], "Sn": [[9.804, 5.756, 3.82], [8.354, 7.336, 6.722], [8.807, 8.744, 3.557], [10.068, 1.726, 8.027], [6.871, 4.253, 4.545]], "Zn": [[9.007, 0.53, 1.15], [6.644, 9.712, 0.918], [4.092, 2.312, 4.848], [6.553, 1.119, 6.662], [0.276, 7.282, 8.946], [2.496, 8.044, 3.624], [2.925, 8.574, 0.331]]}}, "run_times": ["melt and quench on the learned potential PET-MAD-S 1.6 (with VASP's single points, to correct its pressure), 6 runs (99 to 101 atoms): 2,842 to 4,028 s each on 16 vCPUs (AMD EPYC).", "r²SCAN+rVV10 relaxation in VASP, 6 runs (99 to 101 atoms): 1,032 to 8,059 s each on 16 vCPUs (AMD EPYC, Intel Xeon).", "r²SCAN response to a field in VASP, 4 runs (99 to 101 atoms): 1,328 to 3,614 s each on 16 vCPUs (AMD EPYC, Intel Xeon).", "r²SCAN+rVV10 force constants in VASP, 4 runs (99 to 101 atoms): 1,637 to 3,466 s each on 16 vCPUs (AMD EPYC).", "r²SCAN+rVV10 elastic constants in VASP, 6 runs (99 to 101 atoms): 2,542 to 5,864 s each on 16 vCPUs (AMD EPYC, Intel Xeon).", "HSE06 levels in VASP, 4 runs (99 to 101 atoms): 204 to 538 s each on 16 vCPUs (AMD EPYC, Intel Xeon).", "r²SCAN optical spectrum in VASP, 4 runs (99 to 101 atoms): 1,317 to 3,101 s each on 16 vCPUs (AMD EPYC, Intel Xeon)."]}